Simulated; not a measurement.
{"formula": "MgZr5Ru4", "space_group": "P4/mmm", "property": "electric field gradients and quadrupole couplings", "method": {"name": "r²SCAN", "program": "dft", "known_error": "In our tests on 74 crystals, none a known magnet or with a U, 83 quadrupole couplings lay typically 10% from the measured ones, but small ones can be far off, and in four salts with nearly degenerate d orbitals Fe's Mössbauer splittings were mostly 1.6 to 3 times too large."}, "notes": ["The gradients are for atoms at rest. Vzz is the tensor's principal value of largest size. A coupling is the size of eQVzz/h, for the isotope's tabulated quadrupole moment Q (Stone, IAEA, INDC(NDS)-0833, 2021). A site's number counts its element's sites in the structure's order.", "The gradients are those of the magnetic state, whose order, uneven filling of the orbitals or slight distortion can give a site a gradient or an asymmetry that the structure's symmetry forbids. Where it makes a site's atoms differ, the largest is given. An NQR line leaves out the hyperfine field of that order, which would split it."], "caution": "The crystal's structure or ground state is in some doubt; see the notes after the results.", "structure": {"cell": {"a": 3.272, "c": 16.968}, "sites": [["Mg", "1a", 0, 0, 0], ["Zr", "1d", 0.5, 0.5, 0.5], ["Zr", "2h", 0.5, 0.5, 0.1173], ["Zr", "2h", 0.5, 0.5, 0.3082], ["Ru", "2g", 0, 0, 0.2117], ["Ru", "2g", 0, 0, 0.4042]], "relaxed_in": "r²SCAN", "starting_structure": "a calculated one from the Alexandria database"}, "values": {"sites": {"Mg": {"Vzz_1e21_V_per_m2": 1.61, "asymmetry": 0.0, "Vzz_axis": "along c", "isotope": "25Mg", "quadrupole_coupling_size_MHz": 7.76, "highest_NQR_line_MHz": 2.33}, "Zr1": {"Vzz_1e21_V_per_m2": -0.17, "asymmetry": 0.0, "isotope": "91Zr", "quadrupole_coupling_size_MHz": 0.74, "highest_NQR_line_MHz": 0.222}, "Zr2": {"Vzz_1e21_V_per_m2": 1.77, "asymmetry": 0.0, "isotope": "91Zr", "quadrupole_coupling_size_MHz": 7.52, "highest_NQR_line_MHz": 2.26}, "Zr3": {"Vzz_1e21_V_per_m2": -0.3, "asymmetry": 0.0, "isotope": "91Zr", "quadrupole_coupling_size_MHz": 1.29, "highest_NQR_line_MHz": 0.388}, "Ru1": {"Vzz_1e21_V_per_m2": -1.12, "asymmetry": 0.0, "isotope": "101Ru", "quadrupole_coupling_size_MHz": 12.4, "highest_NQR_line_MHz": 3.73}, "Ru2": {"Vzz_1e21_V_per_m2": -0.97, "asymmetry": 0.0, "isotope": "101Ru", "quadrupole_coupling_size_MHz": 10.8, "highest_NQR_line_MHz": 3.23}}}, "ground_state": {"method": "r²SCAN", "program": "dft", "energy_above_hull_meV_per_atom": 38, "magnetic_order": "antiferromagnetic", "kind_of_order_is_decided_in_this_method": false}, "notes_on_the_results": {"notes": ["At Zr1, Zr2, Zr3, Ru1 and Ru2, a coarser mesh of k-points may change the gradient by up to a quarter, or by 0.04 × 10²¹ V/m² where it is small.", "The remaining notes are on the crystal's structure and ground state.", "The magnetic order is undecided, since the lowest states are too close to rank with confidence. Only some starts reach its moments, and DFT often gives such a metal moments that the real one lacks, so this one's may not be real."]}, "run_times": {"this_property": ["r²SCAN single point with electric field gradients, 2 runs (10 atoms, spin-polarised): 1.9 min (1,024 k-points) and 2.6 min (2,166 k-points) on 16 vCPUs (AMD EPYC)."]}}